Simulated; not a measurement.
{"material": "amorphous Ta₀.₈Si₀.₂O₁.₄₆N₀.₆₃ on GaN", "family": "amorphous insulators on GaN and silicon carbide", "design": {"channel": "GaN", "host": "Ta", "guest": "Si", "share": 0.2, "nitrogen": 0.3}, "what": "one periodic stack of amorphous Ta₀.₈Si₀.₂O₁.₄₆N₀.₆₃ and GaN(0001), with two interfaces", "formula": "Ga120Ta28H18N144O57Si7", "method": "Quenched from the melt with the learned potential PET-MAD, and partly relaxed in r²SCAN with the channel's inner planes held. The barriers use this stack's line-up, HSE06 edges for the channel, and dielectric-dependent PBE0 edges for the vibrating glass. The channel is two mirrored halves, whose backs are capped with hydrogen and face each other across a gap.", "check_against_measurements": {"summary": "Barriers for holes were compared with 18 photoemission values from three groups, mostly of simple oxides on GaN. A change of insulator within one group's values was 0.63 eV off, against 1.03 eV for predicting no change, but among the metal oxides alone it was hardly better than predicting no change. Barriers for electrons failed the same check (1.6 eV off, no better than no change), and oxynitrides, the interface's own dipole and the other properties are unchecked.", "properties": {"barrier for holes": {"bar": "missed, with an error in a change of 0.63 eV, where 0.5 was allowed and predicting no change gives 1.03", "least_change_taken_as_resolved": "0.65 eV"}}, "failed": {"barrier for electrons": "an error in a change of 1.63 eV, against a bar of 0.50 and 1.60 for predicting no change"}}, "known_limit": "Against 12 measured cases on GaN and SiC, ten of this method's conduction edges were within about 0.8 eV, as often high as low. MgO's was about 3 eV too low, and that of an oxide of Al and Ti 1.5 eV too high. So a change in the barrier for electrons between insulators was no better than predicting none.", "caveats": ["By our own rule, a cell is partly crystallised if its cations' strongest Bragg peak is over half a perfect crystal's. Glassy ones have 0.15 to 0.4 of it, and some lie between.", "The hybrid's gaps of these glasses can miss those of real films by about 2 eV either way. Silica's is 9.9 eV against a measured 8.9 (Afanas'ev and Stesmans, 2000), and MgO's barriers on GaN are 2.3 eV for holes and 0.1 for electrons, against a measured 1.2 and 2.8 (Supardan and colleagues, 2019)."], "against_photoemission": "This very pair wasn't compared. In the check's Ta₂O₅ on GaN, the insulator's conduction edge over the channel's valence edge is 0.78 eV above one group's measured value, and the barrier for holes is 0.44 eV above one group's measured value. Nitrogen moves the valence edge, and this design may miss by another amount.", "quench_ps": 13.8, "partly_crystallised": false, "strongest_bragg_peak_of_the_cations": 0.338, "barriers_ev": {"electrons": 1.041, "holes": -0.067}, "r2scan_gap_at_one_k_point_ev": 1.479, "largest_force_left_ev_angstrom": 0.155, "structure_from_learned_potential": {"lattice_angstrom": [[9.567, 5.524, 0.0], [-9.567, 5.524, 0.0], [0.0, 0.0, 46.688]], "sites_fractional": [["Ga", 0.0025, 0.501, 0.6003], ["Ga", 0.1766, 0.8435, 0.6039], ["Ga", 0.0013, 0.0032, 0.6003], ["Ga", 0.1675, 0.3341, 0.6018], ["Ga", 0.3367, 0.6681, 0.6003], ["Ga", 0.3375, 0.1689, 0.6006], ["Ga", 0.4989, 0.4986, 0.5992], ["Ga", 0.6663, 0.8305, 0.5979], ["Ga", 0.5038, 0.0024, 0.6023], ["Ga", 0.6709, 0.3315, 0.597], ["Ga", 0.8359, 0.6695, 0.5965], ["Ga", 0.8321, 0.1669, 0.6023], ["N", 0.1693, 0.6718, 0.589], ["N", 0.3387, 0.004, 0.587], ["N", 0.1707, 0.1694, 0.5875], ["N", 0.3326, 0.5, 0.5866], ["N", 0.4995, 0.8351, 0.5869], ["N", 0.5029, 0.3329, 0.5862], ["N", 0.6654, 0.6645, 0.5849], ["N", 0.8328, 0.0007, 0.5871], ["N", 0.6684, 0.1644, 0.5863], ["N", 0.8387, 0.5015, 0.5857], ["N", 0.0074, 0.8384, 0.5882], ["N", 0.9998, 0.3322, 0.5875], ["Ga", 0.1672, 0.6682, 0.5461], ["Ga", 0.3342, 0.0004, 0.5456], ["Ga", 0.1677, 0.1676, 0.5455], ["Ga", 0.3328, 0.4997, 0.5451], ["Ga", 0.4993, 0.8339, 0.5452], ["Ga", 0.4996, 0.3328, 0.5447], ["Ga", 0.6657, 0.6661, 0.544], ["Ga", 0.8334, 0.0007, 0.5453], ["Ga", 0.6667, 0.1651, 0.5449], ["Ga", 0.8346, 0.4999, 0.5442], ["Ga", 0.0028, 0.8353, 0.5455], ["Ga", 0.9999, 0.3327, 0.5457], ["N", 0.0, 0.5, 0.5316], ["N", 0.1667, 0.8333, 0.5316], ["N", 0.0, 0.0, 0.5316], ["N", 0.1667, 0.3333, 0.5316], ["N", 0.3333, 0.6667, 0.5316], ["N", 0.3333, 0.1667, 0.5316], ["N", 0.5, 0.5, 0.5316], ["N", 0.6667, 0.8333, 0.5316], ["N", 0.5, 0.0, 0.5316], ["N", 0.6667, 0.3333, 0.5316], ["N", 0.8333, 0.6667, 0.5316], ["N", 0.8333, 0.1667, 0.5316], ["Ga", 0.0, 0.5, 0.4897], ["Ga", 0.1667, 0.8333, 0.4897], ["Ga", 0.0, 0.0, 0.4897], ["Ga", 0.1667, 0.3333, 0.4897], ["Ga", 0.3333, 0.6667, 0.4897], ["Ga", 0.3333, 0.1667, 0.4897], ["Ga", 0.5, 0.5, 0.4897], ["Ga", 0.6667, 0.8333, 0.4897], ["Ga", 0.5, 0.0, 0.4897], ["Ga", 0.6667, 0.3333, 0.4897], ["Ga", 0.8333, 0.6667, 0.4897], ["Ga", 0.8333, 0.1667, 0.4897], ["N", 0.1667, 0.6667, 0.476], ["N", 0.3333, 1.0, 0.476], ["N", 0.1667, 0.1667, 0.476], ["N", 0.3333, 0.5, 0.476], ["N", 0.5, 0.8333, 0.476], ["N", 0.5, 0.3333, 0.476], ["N", 0.6667, 0.6667, 0.476], ["N", 0.8333, 1.0, 0.476], ["N", 0.6667, 0.1667, 0.476], ["N", 0.8333, 0.5, 0.476], ["N", 0.0, 0.8333, 0.476], ["N", 1.0, 0.3333, 0.476], ["Ga", 0.1667, 0.6667, 0.4341], ["Ga", 0.3333, 1.0, 0.4341], ["Ga", 0.1667, 0.1667, 0.4341], ["Ga", 0.3333, 0.5, 0.4341], ["Ga", 0.5, 0.8333, 0.4341], ["Ga", 0.5, 0.3333, 0.4341], ["Ga", 0.6667, 0.6667, 0.4341], ["Ga", 0.8333, 1.0, 0.4341], ["Ga", 0.6667, 0.1667, 0.4341], ["Ga", 0.8333, 0.5, 0.4341], ["Ga", 0.0, 0.8333, 0.4341], ["Ga", 1.0, 0.3333, 0.4341], ["N", 0.0, 0.5, 0.4204], ["N", 0.1667, 0.8333, 0.4204], ["N", 0.0, 0.0, 0.4204], ["N", 0.1667, 0.3333, 0.4204], ["N", 0.3333, 0.6667, 0.4204], ["N", 0.3333, 0.1667, 0.4204], ["N", 0.5, 0.5, 0.4204], ["N", 0.6667, 0.8333, 0.4204], ["N", 0.5, 0.0, 0.4204], ["N", 0.6667, 0.3333, 0.4204], ["N", 0.8333, 0.6667, 0.4204], ["N", 0.8333, 0.1667, 0.4204], ["Ga", 0.0, 0.5, 0.3784], ["Ga", 0.1667, 0.8333, 0.3784], ["Ga", 0.0, 0.0, 0.3784], ["Ga", 0.1667, 0.3333, 0.3784], ["Ga", 0.3333, 0.6667, 0.3784], ["Ga", 0.3333, 0.1667, 0.3784], ["Ga", 0.5, 0.5, 0.3784], ["Ga", 0.6667, 0.8333, 0.3784], ["Ga", 0.5, 0.0, 0.3784], ["Ga", 0.6667, 0.3333, 0.3784], ["Ga", 0.8333, 0.6667, 0.3784], ["Ga", 0.8333, 0.1667, 0.3784], ["N", 0.1667, 0.6667, 0.3647], ["N", 0.3333, 1.0, 0.3647], ["N", 0.1667, 0.1667, 0.3647], ["N", 0.3333, 0.5, 0.3647], ["N", 0.5, 0.8333, 0.3647], ["N", 0.5, 0.3333, 0.3647], ["N", 0.6667, 0.6667, 0.3647], ["N", 0.8333, 1.0, 0.3647], ["N", 0.6667, 0.1667, 0.3647], ["N", 0.8333, 0.5, 0.3647], ["N", 0.0, 0.8333, 0.3647], ["N", 1.0, 0.3333, 0.3647], ["H", 0.3333, 1.0, 0.3429], ["H", 0.1667, 0.1667, 0.3429], ["H", 0.3333, 0.5, 0.3429], ["H", 0.5, 0.8333, 0.3429], ["H", 0.6667, 0.6667, 0.3429], ["H", 0.6667, 0.1667, 0.3429], ["H", 0.8333, 0.5, 0.3429], ["H", 0.0, 0.8333, 0.3429], ["H", 1.0, 0.3333, 0.3429], ["Ga", 0.9985, 0.5, 0.9996], ["Ga", 0.1652, 0.834, 0.0031], ["Ga", 0.0003, 0.0013, 0.9997], ["Ga", 0.1656, 0.3326, 0.0011], ["Ga", 0.324, 0.6645, 0.0006], ["Ga", 0.3365, 0.1712, 0.0024], ["Ga", 0.5014, 0.5039, 0.998], ["Ga", 0.6577, 0.8305, 0.0009], ["Ga", 0.4975, 0.0014, 1.0], ["Ga", 0.6694, 0.3349, 0.9991], ["Ga", 0.8309, 0.6717, 0.0015], ["Ga", 0.8329, 0.1678, 0.9952], ["N", 0.1608, 0.6656, 0.0149], ["N", 0.3342, 0.0019, 0.0148], ["N", 0.1661, 0.1663, 0.0147], ["N", 0.3331, 0.5021, 0.0135], ["N", 0.4927, 0.8324, 0.014], ["N", 0.5042, 0.3386, 0.013], ["N", 0.6623, 0.6679, 0.0148], ["N", 0.8298, 0.9999, 0.0112], ["N", 0.6673, 0.165, 0.0126], ["N", 0.8332, 0.5044, 0.0135], ["N", 0.9987, 0.8364, 0.0146], ["N", 0.9962, 0.3297, 0.0133], ["Ga", 0.1657, 0.6657, 0.0562], ["Ga", 0.3343, 0.0004, 0.0562], ["Ga", 0.1664, 0.1666, 0.0561], ["Ga", 0.334, 0.5005, 0.0553], ["Ga", 0.4988, 0.8332, 0.0557], ["Ga", 0.5017, 0.3352, 0.0552], ["Ga", 0.6654, 0.6664, 0.0559], ["Ga", 0.833, 0.001, 0.0545], ["Ga", 0.6675, 0.1664, 0.0547], ["Ga", 0.8336, 0.5005, 0.0553], ["Ga", 0.9994, 0.8339, 0.0561], ["Ga", 0.9989, 0.3321, 0.0551], ["N", 0.0, 0.5, 0.0693], ["N", 0.1667, 0.8333, 0.0693], ["N", 0.0, 0.0, 0.0693], ["N", 0.1667, 0.3333, 0.0693], ["N", 0.3333, 0.6667, 0.0693], ["N", 0.3333, 0.1667, 0.0693], ["N", 0.5, 0.5, 0.0693], ["N", 0.6667, 0.8333, 0.0693], ["N", 0.5, 0.0, 0.0693], ["N", 0.6667, 0.3333, 0.0693], ["N", 0.8333, 0.6667, 0.0693], ["N", 0.8333, 0.1667, 0.0693], ["Ga", 0.0, 0.5, 0.1113], ["Ga", 0.1667, 0.8333, 0.1113], ["Ga", 0.0, 0.0, 0.1113], ["Ga", 0.1667, 0.3333, 0.1113], ["Ga", 0.3333, 0.6667, 0.1113], ["Ga", 0.3333, 0.1667, 0.1113], ["Ga", 0.5, 0.5, 0.1113], ["Ga", 0.6667, 0.8333, 0.1113], ["Ga", 0.5, 0.0, 0.1113], ["Ga", 0.6667, 0.3333, 0.1113], ["Ga", 0.8333, 0.6667, 0.1113], ["Ga", 0.8333, 0.1667, 0.1113], ["N", 0.1667, 0.6667, 0.125], ["N", 0.3333, 1.0, 0.125], ["N", 0.1667, 0.1667, 0.125], ["N", 0.3333, 0.5, 0.125], ["N", 0.5, 0.8333, 0.125], ["N", 0.5, 0.3333, 0.125], ["N", 0.6667, 0.6667, 0.125], ["N", 0.8333, 1.0, 0.125], ["N", 0.6667, 0.1667, 0.125], ["N", 0.8333, 0.5, 0.125], ["N", 0.0, 0.8333, 0.125], ["N", 1.0, 0.3333, 0.125], ["Ga", 0.1667, 0.6667, 0.1669], ["Ga", 0.3333, 1.0, 0.1669], ["Ga", 0.1667, 0.1667, 0.1669], ["Ga", 0.3333, 0.5, 0.1669], ["Ga", 0.5, 0.8333, 0.1669], ["Ga", 0.5, 0.3333, 0.1669], ["Ga", 0.6667, 0.6667, 0.1669], ["Ga", 0.8333, 1.0, 0.1669], ["Ga", 0.6667, 0.1667, 0.1669], ["Ga", 0.8333, 0.5, 0.1669], ["Ga", 0.0, 0.8333, 0.1669], ["Ga", 1.0, 0.3333, 0.1669], ["N", 0.0, 0.5, 0.1806], ["N", 0.1667, 0.8333, 0.1806], ["N", 0.0, 0.0, 0.1806], ["N", 0.1667, 0.3333, 0.1806], ["N", 0.3333, 0.6667, 0.1806], ["N", 0.3333, 0.1667, 0.1806], ["N", 0.5, 0.5, 0.1806], ["N", 0.6667, 0.8333, 0.1806], ["N", 0.5, 0.0, 0.1806], ["N", 0.6667, 0.3333, 0.1806], ["N", 0.8333, 0.6667, 0.1806], ["N", 0.8333, 0.1667, 0.1806], ["Ga", 0.0, 0.5, 0.2225], ["Ga", 0.1667, 0.8333, 0.2225], ["Ga", 0.0, 0.0, 0.2225], ["Ga", 0.1667, 0.3333, 0.2225], ["Ga", 0.3333, 0.6667, 0.2225], ["Ga", 0.3333, 0.1667, 0.2225], ["Ga", 0.5, 0.5, 0.2225], ["Ga", 0.6667, 0.8333, 0.2225], ["Ga", 0.5, 0.0, 0.2225], ["Ga", 0.6667, 0.3333, 0.2225], ["Ga", 0.8333, 0.6667, 0.2225], ["Ga", 0.8333, 0.1667, 0.2225], ["N", 0.1667, 0.6667, 0.2362], ["N", 0.3333, 1.0, 0.2362], ["N", 0.1667, 0.1667, 0.2362], ["N", 0.3333, 0.5, 0.2362], ["N", 0.5, 0.8333, 0.2362], ["N", 0.5, 0.3333, 0.2362], ["N", 0.6667, 0.6667, 0.2362], ["N", 0.8333, 1.0, 0.2362], ["N", 0.6667, 0.1667, 0.2362], ["N", 0.8333, 0.5, 0.2362], ["N", 0.0, 0.8333, 0.2362], ["N", 1.0, 0.3333, 0.2362], ["H", 0.3333, 1.0, 0.2581], ["H", 0.1667, 0.1667, 0.2581], ["H", 0.3333, 0.5, 0.2581], ["H", 0.5, 0.8333, 0.2581], ["H", 0.6667, 0.6667, 0.2581], ["H", 0.6667, 0.1667, 0.2581], ["H", 0.8333, 0.5, 0.2581], ["H", 0.0, 0.8333, 0.2581], ["H", 1.0, 0.3333, 0.2581], ["N", 0.8171, 0.1697, 0.6433], ["O", 0.1702, 0.2427, 0.7893], ["Ta", 0.169, 0.4941, 0.6632], ["O", 0.7304, 0.0954, 0.8208], ["Ta", 0.9216, 0.072, 0.9326], ["O", 0.8253, 0.6003, 0.7795], ["N", 0.2911, 0.6727, 0.9592], ["Si", 0.6662, 0.4893, 0.7687], ["O", 0.0143, 0.4922, 0.6412], ["O", 0.0413, 0.4033, 0.815], ["Ta", 0.6743, 0.6835, 0.9377], ["N", 0.5003, 0.345, 0.6914], ["O", 0.7687, 0.602, 0.8566], ["O", 0.9916, 0.0309, 0.6388], ["Ta", 0.0518, 0.4291, 0.8531], ["O", 0.1369, 0.5737, 0.7643], ["O", 0.3101, 0.9456, 0.854], ["N", 0.8005, 0.4866, 0.684], ["N", 0.5148, 0.5281, 0.9574], ["Si", 0.5417, 0.2144, 0.7853], ["Ta", 0.6745, 0.4995, 0.6549], ["N", 0.3338, 0.3212, 0.9084], ["N", 0.2003, 0.5009, 0.9154], ["N", 0.2348, 0.4249, 0.8618], ["Ta", 0.8615, 0.0743, 0.8422], ["O", 0.289, 0.826, 0.7379], ["Ta", 0.8789, 0.7885, 0.8515], ["O", 0.0478, 0.1478, 0.9022], ["O", 0.9964, 0.3398, 0.6844], ["Ta", 0.6605, 0.0346, 0.6697], ["O", 0.924, 0.2404, 0.8646], ["O", 0.1632, 0.8551, 0.9635], ["O", 0.8286, 0.0282, 0.6858], ["N", 0.6609, 0.3858, 0.7378], ["Ta", 0.6486, 0.7899, 0.7594], ["N", 0.0278, 0.0238, 0.9581], ["Ta", 0.2186, 0.2509, 0.8759], ["O", 0.7072, 0.3295, 0.9614], ["O", 0.7049, 0.985, 0.7528], ["Ta", 0.2841, 0.9273, 0.7707], ["N", 0.491, 0.4709, 0.6396], ["O", 0.8062, 0.649, 0.6349], ["N", 0.6895, 0.2243, 0.7748], ["Ta", 0.8818, 0.5706, 0.8923], ["O", 0.4963, 0.1462, 0.8174], ["Si", 0.3468, 0.0824, 0.8335], ["O", 0.8933, 0.6812, 0.7269], ["O", 0.3347, 0.1972, 0.8536], ["Ta", 0.2696, 0.6423, 0.7352], ["O", 0.8409, 0.402, 0.9132], ["Ta", 0.3296, 0.4442, 0.9358], ["O", 0.4647, 0.7206, 0.7417], ["Ta", 0.3443, 0.6163, 0.8814], ["O", 0.1674, 0.1903, 0.6858], ["O", 0.1871, 0.642, 0.8644], ["N", 0.5088, 0.0189, 0.6429], ["Ta", 0.53, 0.2119, 0.717], ["O", 0.7861, 0.8919, 0.9212], ["N", 0.014, 0.7769, 0.876], ["Si", 0.8446, 0.3452, 0.9459], ["O", 0.81, 0.7147, 0.964], ["O", 0.3117, 0.5476, 0.8002], ["Ta", 0.1516, 0.4019, 0.777], ["O", 0.3514, 0.1668, 0.6419], ["O", 0.6065, 0.8092, 0.9608], ["O", 0.848, 0.8427, 0.7595], ["N", 0.6228, 0.5933, 0.748], ["N", 0.9977, 0.481, 0.9597], ["Ta", 0.7902, 0.1364, 0.7792], ["O", 0.2308, 0.9774, 0.9075], ["Ta", 0.191, 0.0119, 0.945], ["O", 0.3653, 0.8082, 0.9041], ["O", 0.965, 0.2721, 0.7638], ["O", 0.1975, 0.3322, 0.9625], ["O", 0.3508, 0.4991, 0.6824], ["O", 0.3661, 0.8491, 0.7947], ["O", 0.1983, 0.6053, 0.6968], ["O", 0.7432, 0.601, 0.9108], ["Ta", 0.2047, 0.8215, 0.8836], ["O", 0.9517, 0.8435, 0.8155], ["Si", 0.3635, 0.0255, 0.6557], ["O", 0.629, 0.7929, 0.6364], ["Si", 0.9181, 0.7446, 0.7601], ["N", 0.063, 0.1024, 0.8456], ["O", 0.7856, 0.8962, 0.8593], ["Ta", 0.7086, 0.5537, 0.7157], ["N", 0.2362, 0.021, 0.8048], ["O", 0.3895, 0.0616, 0.6899], ["O", 0.3344, 0.6428, 0.641], ["O", 0.9011, 0.0482, 0.8012], ["Si", 0.1348, 0.5743, 0.9379], ["Ta", 0.3464, 0.3248, 0.6689], ["O", 0.9162, 0.4845, 0.8607], ["O", 0.0771, 0.6587, 0.915], ["Ta", 0.0849, 0.0637, 0.8079], ["Ta", 0.9952, 0.151, 0.6664], ["O", 0.3409, 0.1558, 0.9627], ["O", 0.2237, 0.8921, 0.6423], ["N", 0.4279, 0.1179, 0.7551], ["N", 0.4604, 0.7321, 0.8518], ["O", 0.4845, 0.6556, 0.9129], ["O", 0.4824, 0.9744, 0.9596], ["N", 0.1642, 0.3343, 0.6426], ["O", 0.7001, 0.3532, 0.6369], ["N", 0.6787, 0.1901, 0.6925], ["Ta", 0.453, 0.8151, 0.9412], ["Ta", 0.8341, 0.3457, 0.6689], ["O", 0.2484, 0.4502, 0.7423], ["O", 0.0841, 0.8374, 0.7649], ["O", 0.5568, 0.3712, 0.7897], ["O", 0.5389, 0.8362, 0.685], ["Ta", 0.4321, 0.7295, 0.8123], ["Ta", 0.5128, 0.6799, 0.6654], ["N", 0.851, 0.1873, 0.9514], ["O", 0.6509, 0.639, 0.6834], ["N", 0.6071, 0.7721, 0.7976]]}, "structure_after_r2scan": {"lattice_angstrom": [[9.567, 5.524, 0.0], [-9.567, 5.524, 0.0], [0.0, 0.0, 46.688]], "sites_fractional": [["Ga", 0.0018, 0.4998, 0.6006], ["Ga", 0.1753, 0.8424, 0.6041], ["Ga", 0.0004, 0.002, 0.6009], ["Ga", 0.1664, 0.3327, 0.6024], ["Ga", 0.3352, 0.6667, 0.6007], ["Ga", 0.3364, 0.1675, 0.6008], ["Ga", 0.4982, 0.4973, 0.5999], ["Ga", 0.6654, 0.8297, 0.5985], ["Ga", 0.5025, 0.001, 0.6026], ["Ga", 0.67, 0.3305, 0.597], ["Ga", 0.8354, 0.6688, 0.5972], ["Ga", 0.8309, 0.1651, 0.6026], ["N", 0.1684, 0.6709, 0.5891], ["N", 0.3377, 0.003, 0.5871], ["N", 0.1698, 0.168, 0.5877], ["N", 0.3321, 0.4991, 0.5869], ["N", 0.4986, 0.8336, 0.5871], ["N", 0.502, 0.332, 0.5864], ["N", 0.6652, 0.6639, 0.5854], ["N", 0.8323, 0.9994, 0.5873], ["N", 0.6675, 0.1634, 0.5864], ["N", 0.8382, 0.5011, 0.586], ["N", 0.0062, 0.8372, 0.5883], ["N", 0.9989, 0.3314, 0.5877], ["Ga", 0.167, 0.668, 0.5462], ["Ga", 0.3342, 0.0004, 0.5457], ["Ga", 0.1675, 0.1675, 0.5457], ["Ga", 0.3326, 0.4996, 0.5454], ["Ga", 0.4992, 0.8338, 0.5454], ["Ga", 0.4995, 0.3328, 0.5448], ["Ga", 0.6657, 0.6661, 0.5444], ["Ga", 0.8334, 0.0006, 0.5455], ["Ga", 0.6666, 0.1649, 0.5451], ["Ga", 0.8347, 0.5001, 0.5445], ["Ga", 0.0025, 0.8351, 0.5458], ["Ga", 0.9997, 0.3325, 0.5459], ["N", 0.0, 0.5, 0.5316], ["N", 0.1667, 0.8333, 0.5316], ["N", 0.0, 0.0, 0.5316], ["N", 0.1667, 0.3333, 0.5316], ["N", 0.3333, 0.6667, 0.5316], ["N", 0.3333, 0.1667, 0.5316], ["N", 0.5, 0.5, 0.5316], ["N", 0.6667, 0.8333, 0.5316], ["N", 0.5, 0.0, 0.5316], ["N", 0.6667, 0.3333, 0.5316], ["N", 0.8333, 0.6667, 0.5316], ["N", 0.8333, 0.1667, 0.5316], ["Ga", 0.0, 0.5, 0.4897], ["Ga", 0.1667, 0.8333, 0.4897], ["Ga", 0.0, 0.0, 0.4897], ["Ga", 0.1667, 0.3333, 0.4897], ["Ga", 0.3333, 0.6667, 0.4897], ["Ga", 0.3333, 0.1667, 0.4897], ["Ga", 0.5, 0.5, 0.4897], ["Ga", 0.6667, 0.8333, 0.4897], ["Ga", 0.5, 0.0, 0.4897], ["Ga", 0.6667, 0.3333, 0.4897], ["Ga", 0.8333, 0.6667, 0.4897], ["Ga", 0.8333, 0.1667, 0.4897], ["N", 0.1667, 0.6667, 0.476], ["N", 0.3333, 1.0, 0.476], ["N", 0.1667, 0.1667, 0.476], ["N", 0.3333, 0.5, 0.476], ["N", 0.5, 0.8333, 0.476], ["N", 0.5, 0.3333, 0.476], ["N", 0.6667, 0.6667, 0.476], ["N", 0.8333, 1.0, 0.476], ["N", 0.6667, 0.1667, 0.476], ["N", 0.8333, 0.5, 0.476], ["N", 0.0, 0.8333, 0.476], ["N", 1.0, 0.3333, 0.476], ["Ga", 0.1667, 0.6667, 0.4341], ["Ga", 0.3333, 1.0, 0.4341], ["Ga", 0.1667, 0.1667, 0.4341], ["Ga", 0.3333, 0.5, 0.4341], ["Ga", 0.5, 0.8333, 0.4341], ["Ga", 0.5, 0.3333, 0.4341], ["Ga", 0.6667, 0.6667, 0.4341], ["Ga", 0.8333, 1.0, 0.4341], ["Ga", 0.6667, 0.1667, 0.4341], ["Ga", 0.8333, 0.5, 0.4341], ["Ga", 0.0, 0.8333, 0.4341], ["Ga", 1.0, 0.3333, 0.4341], ["N", 0.0, 0.5, 0.4204], ["N", 0.1667, 0.8333, 0.4204], ["N", 0.0, 0.0, 0.4204], ["N", 0.1667, 0.3333, 0.4204], ["N", 0.3333, 0.6667, 0.4204], ["N", 0.3333, 0.1667, 0.4204], ["N", 0.5, 0.5, 0.4204], ["N", 0.6667, 0.8333, 0.4204], ["N", 0.5, 0.0, 0.4204], ["N", 0.6667, 0.3333, 0.4204], ["N", 0.8333, 0.6667, 0.4204], ["N", 0.8333, 0.1667, 0.4204], ["Ga", 0.0, 0.5, 0.3784], ["Ga", 0.1667, 0.8333, 0.3784], ["Ga", 0.0, 0.0, 0.3784], ["Ga", 0.1667, 0.3333, 0.3784], ["Ga", 0.3333, 0.6667, 0.3784], ["Ga", 0.3333, 0.1667, 0.3784], ["Ga", 0.5, 0.5, 0.3784], ["Ga", 0.6667, 0.8333, 0.3784], ["Ga", 0.5, 0.0, 0.3784], ["Ga", 0.6667, 0.3333, 0.3784], ["Ga", 0.8333, 0.6667, 0.3784], ["Ga", 0.8333, 0.1667, 0.3784], ["N", 0.1667, 0.6667, 0.3647], ["N", 0.3333, 1.0, 0.3647], ["N", 0.1667, 0.1667, 0.3647], ["N", 0.3333, 0.5, 0.3647], ["N", 0.5, 0.8333, 0.3647], ["N", 0.5, 0.3333, 0.3647], ["N", 0.6667, 0.6667, 0.3647], ["N", 0.8333, 1.0, 0.3647], ["N", 0.6667, 0.1667, 0.3647], ["N", 0.8333, 0.5, 0.3647], ["N", 0.0, 0.8333, 0.3647], ["N", 1.0, 0.3333, 0.3647], ["H", 0.3333, 1.0, 0.3429], ["H", 0.1667, 0.1667, 0.3429], ["H", 0.3333, 0.5, 0.3429], ["H", 0.5, 0.8333, 0.3429], ["H", 0.6667, 0.6667, 0.3429], ["H", 0.6667, 0.1667, 0.3429], ["H", 0.8333, 0.5, 0.3429], ["H", 0.0, 0.8333, 0.3429], ["H", 1.0, 0.3333, 0.3429], ["Ga", 0.9999, 0.5001, 0.9996], ["Ga", 0.1664, 0.8378, 0.0012], ["Ga", 0.0017, 0.0016, 0.9989], ["Ga", 0.1669, 0.3336, 0.0022], ["Ga", 0.3241, 0.6657, 0.0006], ["Ga", 0.3372, 0.1703, 0.0032], ["Ga", 0.5008, 0.5013, 0.9982], ["Ga", 0.6572, 0.8276, 0.001], ["Ga", 0.4991, 0.0019, 0.0005], ["Ga", 0.671, 0.3343, 0.9992], ["Ga", 0.8308, 0.6705, 0.0019], ["Ga", 0.8339, 0.1668, 0.9954], ["N", 0.1611, 0.6688, 0.0144], ["N", 0.335, 0.0014, 0.0149], ["N", 0.1667, 0.166, 0.0149], ["N", 0.3344, 0.5039, 0.0139], ["N", 0.4938, 0.8325, 0.0142], ["N", 0.5057, 0.3377, 0.0135], ["N", 0.6618, 0.6661, 0.015], ["N", 0.8301, 0.9983, 0.0111], ["N", 0.6689, 0.1649, 0.0129], ["N", 0.8345, 0.5041, 0.0136], ["N", 0.9994, 0.8367, 0.0142], ["N", 0.9968, 0.3295, 0.0136], ["Ga", 0.1655, 0.6666, 0.0558], ["Ga", 0.334, 0.9998, 0.0562], ["Ga", 0.1662, 0.1662, 0.0561], ["Ga", 0.3345, 0.501, 0.0554], ["Ga", 0.4989, 0.8331, 0.0557], ["Ga", 0.502, 0.3352, 0.0553], ["Ga", 0.6653, 0.6661, 0.056], ["Ga", 0.8331, 0.0008, 0.0544], ["Ga", 0.6677, 0.1664, 0.0548], ["Ga", 0.8337, 0.5005, 0.0553], ["Ga", 1.0, 0.8341, 0.0557], ["Ga", 0.9987, 0.3321, 0.0552], ["N", 0.0, 0.5, 0.0693], ["N", 0.1667, 0.8333, 0.0693], ["N", 0.0, 0.0, 0.0693], ["N", 0.1667, 0.3333, 0.0693], ["N", 0.3333, 0.6667, 0.0693], ["N", 0.3333, 0.1667, 0.0693], ["N", 0.5, 0.5, 0.0693], ["N", 0.6667, 0.8333, 0.0693], ["N", 0.5, 0.0, 0.0693], ["N", 0.6667, 0.3333, 0.0693], ["N", 0.8333, 0.6667, 0.0693], ["N", 0.8333, 0.1667, 0.0693], ["Ga", 0.0, 0.5, 0.1113], ["Ga", 0.1667, 0.8333, 0.1113], ["Ga", 0.0, 0.0, 0.1113], ["Ga", 0.1667, 0.3333, 0.1113], ["Ga", 0.3333, 0.6667, 0.1113], ["Ga", 0.3333, 0.1667, 0.1113], ["Ga", 0.5, 0.5, 0.1113], ["Ga", 0.6667, 0.8333, 0.1113], ["Ga", 0.5, 0.0, 0.1113], ["Ga", 0.6667, 0.3333, 0.1113], ["Ga", 0.8333, 0.6667, 0.1113], ["Ga", 0.8333, 0.1667, 0.1113], ["N", 0.1667, 0.6667, 0.125], ["N", 0.3333, 1.0, 0.125], ["N", 0.1667, 0.1667, 0.125], ["N", 0.3333, 0.5, 0.125], ["N", 0.5, 0.8333, 0.125], ["N", 0.5, 0.3333, 0.125], ["N", 0.6667, 0.6667, 0.125], ["N", 0.8333, 1.0, 0.125], ["N", 0.6667, 0.1667, 0.125], ["N", 0.8333, 0.5, 0.125], ["N", 0.0, 0.8333, 0.125], ["N", 1.0, 0.3333, 0.125], ["Ga", 0.1667, 0.6667, 0.1669], ["Ga", 0.3333, 1.0, 0.1669], ["Ga", 0.1667, 0.1667, 0.1669], ["Ga", 0.3333, 0.5, 0.1669], ["Ga", 0.5, 0.8333, 0.1669], ["Ga", 0.5, 0.3333, 0.1669], ["Ga", 0.6667, 0.6667, 0.1669], ["Ga", 0.8333, 1.0, 0.1669], ["Ga", 0.6667, 0.1667, 0.1669], ["Ga", 0.8333, 0.5, 0.1669], ["Ga", 0.0, 0.8333, 0.1669], ["Ga", 1.0, 0.3333, 0.1669], ["N", 0.0, 0.5, 0.1806], ["N", 0.1667, 0.8333, 0.1806], ["N", 0.0, 0.0, 0.1806], ["N", 0.1667, 0.3333, 0.1806], ["N", 0.3333, 0.6667, 0.1806], ["N", 0.3333, 0.1667, 0.1806], ["N", 0.5, 0.5, 0.1806], ["N", 0.6667, 0.8333, 0.1806], ["N", 0.5, 0.0, 0.1806], ["N", 0.6667, 0.3333, 0.1806], ["N", 0.8333, 0.6667, 0.1806], ["N", 0.8333, 0.1667, 0.1806], ["Ga", 0.0, 0.5, 0.2225], ["Ga", 0.1667, 0.8333, 0.2225], ["Ga", 0.0, 0.0, 0.2225], ["Ga", 0.1667, 0.3333, 0.2225], ["Ga", 0.3333, 0.6667, 0.2225], ["Ga", 0.3333, 0.1667, 0.2225], ["Ga", 0.5, 0.5, 0.2225], ["Ga", 0.6667, 0.8333, 0.2225], ["Ga", 0.5, 0.0, 0.2225], ["Ga", 0.6667, 0.3333, 0.2225], ["Ga", 0.8333, 0.6667, 0.2225], ["Ga", 0.8333, 0.1667, 0.2225], ["N", 0.1667, 0.6667, 0.2362], ["N", 0.3333, 1.0, 0.2362], ["N", 0.1667, 0.1667, 0.2362], ["N", 0.3333, 0.5, 0.2362], ["N", 0.5, 0.8333, 0.2362], ["N", 0.5, 0.3333, 0.2362], ["N", 0.6667, 0.6667, 0.2362], ["N", 0.8333, 1.0, 0.2362], ["N", 0.6667, 0.1667, 0.2362], ["N", 0.8333, 0.5, 0.2362], ["N", 0.0, 0.8333, 0.2362], ["N", 1.0, 0.3333, 0.2362], ["H", 0.3333, 1.0, 0.2581], ["H", 0.1667, 0.1667, 0.2581], ["H", 0.3333, 0.5, 0.2581], ["H", 0.5, 0.8333, 0.2581], ["H", 0.6667, 0.6667, 0.2581], ["H", 0.6667, 0.1667, 0.2581], ["H", 0.8333, 0.5, 0.2581], ["H", 0.0, 0.8333, 0.2581], ["H", 1.0, 0.3333, 0.2581], ["N", 0.814, 0.1619, 0.6436], ["O", 0.178, 0.2301, 0.7892], ["Ta", 0.1644, 0.4899, 0.6636], ["O", 0.7401, 0.0912, 0.8206], ["Ta", 0.9163, 0.0618, 0.932], ["O", 0.834, 0.5856, 0.7788], ["N", 0.2926, 0.6808, 0.9598], ["Si", 0.6729, 0.4757, 0.7691], ["O", 0.012, 0.4898, 0.6414], ["O", 0.0595, 0.401, 0.8153], ["Ta", 0.6735, 0.6717, 0.9371], ["N", 0.4952, 0.3429, 0.693], ["O", 0.7772, 0.5949, 0.858], ["O", 0.9901, 0.0256, 0.6395], ["Ta", 0.0616, 0.4225, 0.8533], ["O", 0.1557, 0.5725, 0.7658], ["O", 0.318, 0.9324, 0.8539], ["N", 0.7915, 0.475, 0.6844], ["N", 0.5131, 0.5147, 0.9576], ["Si", 0.5465, 0.2027, 0.7855], ["Ta", 0.6741, 0.4968, 0.6549], ["N", 0.3045, 0.2678, 0.9121], ["N", 0.2106, 0.495, 0.9168], ["N", 0.2442, 0.4102, 0.8638], ["Ta", 0.8676, 0.0649, 0.842], ["O", 0.3019, 0.8199, 0.7371], ["Ta", 0.8857, 0.7818, 0.8517], ["O", 0.0369, 0.1201, 0.9009], ["O", 0.9923, 0.3324, 0.6842], ["Ta", 0.6557, 0.0252, 0.6699], ["O", 0.9364, 0.232, 0.8644], ["O", 0.1715, 0.8826, 0.9626], ["O", 0.8251, 0.0228, 0.6864], ["N", 0.6571, 0.3734, 0.7379], ["Ta", 0.6581, 0.7836, 0.7605], ["N", 0.0315, 0.0307, 0.9579], ["Ta", 0.2165, 0.2294, 0.8753], ["O", 0.7159, 0.3296, 0.9621], ["O", 0.7146, 0.9768, 0.7526], ["Ta", 0.2875, 0.9131, 0.7702], ["N", 0.4907, 0.4726, 0.6404], ["O", 0.8085, 0.6477, 0.6359], ["N", 0.6935, 0.2115, 0.7749], ["Ta", 0.8898, 0.5638, 0.8919], ["O", 0.5007, 0.1336, 0.8175], ["Si", 0.3509, 0.0674, 0.8334], ["O", 0.8841, 0.6686, 0.7257], ["O", 0.3383, 0.181, 0.854], ["Ta", 0.278, 0.633, 0.7354], ["O", 0.847, 0.3953, 0.9132], ["Ta", 0.3305, 0.4248, 0.9348], ["O", 0.4716, 0.7108, 0.7436], ["Ta", 0.3543, 0.6074, 0.8808], ["O", 0.1639, 0.188, 0.6867], ["O", 0.1937, 0.629, 0.8655], ["N", 0.5046, 0.014, 0.6432], ["Ta", 0.5264, 0.2025, 0.7174], ["O", 0.7759, 0.8785, 0.9229], ["N", 0.0223, 0.772, 0.8766], ["Si", 0.8508, 0.3419, 0.946], ["O", 0.8059, 0.7091, 0.9647], ["O", 0.3275, 0.5301, 0.8005], ["Ta", 0.1641, 0.3912, 0.7773], ["O", 0.3506, 0.1661, 0.6421], ["O", 0.597, 0.7924, 0.9616], ["O", 0.8556, 0.8315, 0.7609], ["N", 0.6242, 0.5813, 0.7505], ["N", 0.0046, 0.4774, 0.9599], ["Ta", 0.7979, 0.1282, 0.7789], ["O", 0.2478, 0.9686, 0.908], ["Ta", 0.2056, 0.039, 0.9422], ["O", 0.3763, 0.7973, 0.904], ["O", 0.9747, 0.2689, 0.7651], ["O", 0.2069, 0.3394, 0.964], ["O", 0.3474, 0.4951, 0.6824], ["O", 0.3705, 0.8387, 0.7949], ["O", 0.1923, 0.5942, 0.6976], ["O", 0.7542, 0.5944, 0.9121], ["Ta", 0.2137, 0.8156, 0.8844], ["O", 0.9561, 0.8301, 0.8155], ["Si", 0.3601, 0.0225, 0.6557], ["O", 0.6287, 0.7959, 0.6371], ["Si", 0.9211, 0.7295, 0.7589], ["N", 0.0681, 0.0872, 0.845], ["O", 0.791, 0.8882, 0.8597], ["Ta", 0.694, 0.5425, 0.7161], ["N", 0.2393, 0.0047, 0.8048], ["O", 0.3837, 0.0579, 0.6899], ["O", 0.3297, 0.6397, 0.6412], ["O", 0.9066, 0.0389, 0.8012], ["Si", 0.1426, 0.5707, 0.938], ["Ta", 0.3417, 0.3185, 0.6695], ["O", 0.9251, 0.475, 0.8606], ["O", 0.0843, 0.6524, 0.915], ["Ta", 0.0883, 0.0477, 0.807], ["Ta", 0.9911, 0.1455, 0.6668], ["O", 0.3503, 0.1656, 0.9638], ["O", 0.2191, 0.8908, 0.6424], ["N", 0.4309, 0.1086, 0.7557], ["N", 0.4649, 0.7196, 0.8507], ["O", 0.489, 0.6282, 0.9112], ["O", 0.4896, 0.9766, 0.9604], ["N", 0.1618, 0.3291, 0.6431], ["O", 0.6969, 0.3486, 0.637], ["N", 0.675, 0.1806, 0.6927], ["Ta", 0.4571, 0.8176, 0.9419], ["Ta", 0.8284, 0.3384, 0.6689], ["O", 0.2548, 0.4403, 0.7418], ["O", 0.088, 0.8211, 0.7637], ["O", 0.5659, 0.3604, 0.791], ["O", 0.5327, 0.8272, 0.6857], ["Ta", 0.4364, 0.7165, 0.8111], ["Ta", 0.5086, 0.6734, 0.665], ["N", 0.8534, 0.1824, 0.952], ["O", 0.6453, 0.6338, 0.6841], ["N", 0.6191, 0.7713, 0.7988]]}, "definitions": "The barrier for holes is the channel's valence edge less the insulator's, and that for electrons is the insulator's conduction edge less the channel's. By our own rule, the glass's valence edge passes over one filled level for every 20 anions, which in oxides usually puts it 0.2 to 0.7 eV under the highest, and with nitrogen can put it further. Its conduction edge passes over up to as many empty levels that are spread over fewer than ten atoms.", "run_times": ["r²SCAN and HSE06 on the channel's crystal (4 atoms): 11 s on 16 vCPUs (Intel Xeon).", "melt, quench and vibrations of the glass with PET-MAD, 6 runs (108 atoms): 2,252 to 3,412 s each on 4 vCPUs (AMD EPYC).", "r²SCAN relaxation of the glass in the DFT code, 6 runs (108 atoms): 176 to 829 s each on 16 vCPUs (AMD EPYC, Intel Xeon).", "levels of the glass in the DFT code, once with HSE06 and twice with dielectric-dependent PBE0, 6 runs (108 atoms): 204 to 554 s each on 16 vCPUs (AMD EPYC, Intel Xeon).", "melt and quench of the insulator on the channel with PET-MAD, 10 runs (284 atoms): 505 to 2,742 s each on 16 vCPUs (AMD EPYC, Intel Xeon).", "r²SCAN relaxation of the stack in the DFT code, 10 runs (374 atoms): 469 to 1,177 s each on 16 vCPUs (Intel Xeon)."]}